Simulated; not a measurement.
{"title": "Mo dissolved in Nb₄N₃", "series": ["Guests in Nb₄N₃, between the sites", "Guests in Nb₄N₃, on the Nb site", "Mo in conducting nitrides, between the sites", "Mo in conducting nitrides, on a metal's site"], "method": "Plane-wave PAW DFT in our DFT code, in a neutral periodic cell of the ideal crystal, of fixed size, at 0 K, with no zero-point energy or spin–orbit coupling. The learned potential PET-OMat-S 1.0 proposed starting structures, and gives none of the values. r²SCAN relaxed them with quicker settings: a 2×2×2 k-mesh, a smearing of 0.2 eV, coarser grids, larger cores for a host's late metals, and plane waves that fade out around 390 eV. r²SCAN's energies are single points at those structures, on a 6×6×6 mesh (interpolated from a coarser one) with that cutoff at 510 eV and a search for lower electronic and magnetic states, and are extrapolated from a smearing of 0.1 eV to none. PBEsol, RPBE and optB86b-vdW gave single points on the coarse mesh, with spin only where r²SCAN has moments and with those structures stretched to each one's own lattice, and take r²SCAN's correction for the mesh.", "definitions": "A solution energy is that of putting one guest atom in the crystal, and is positive where that costs energy. The guest comes from body-centred cubic Mo. A removed host atom goes to a reservoir at either of two limits. Each is where the host meets that pure element (body-centred cubic Nb; N₂ gas) or, if that comes first, where the other element's vacancies cost nothing. Each method has its own limits, which are named as in r²SCAN. These are outer bounds, which ignore antisites, the host's other compounds and any that the guest would form. A relaxation volume is by how much the defect would swell the crystal at a fixed shape (which the bulk modulus also assumes), from the cell's pressure. The strain energy is roughly what that swelling would take off the solution energy, and hasn't been taken off. A route's highest saddle includes the making of any vacancy, and so is its activation energy in equilibrium, along its easiest direction. Routes and sites that aren't listed aren't compared, and may be lower.", "known_errors": "These solution energies haven't been checked against measurements. Interstitials' barriers in compounds haven't been checked against measurements. In compounds, activation energies were on average 51% off the measured ones, and 9 of 10 were too high. That misses our mark for the values. In tests, a final mesh 1.6 times as dense moved 9 solution energies by 0.03 eV on average (0.9% of their size, and 0.06 eV at most). Cells of twice the size moved 15 solution energies by 0.05 eV on average (1.4% of their size, and 0.19 eV at most). VASP in our DFT code's place moved 9 solution energies by 0.01 eV on average (0.3% of their size, and 0.03 eV at most).", "doubts": ["Some of these results are doubtful; see the notes after them."], "host": {"name": "Nb₄N₃", "structure": "Nb₄N₃ type, which is rock salt with ordered vacancies on a quarter of the nitrogen sites", "space_group": "I4/mmm (139)", "r²SCAN lattice constants, Å": [4.396, 4.396, 8.615], "r²SCAN bulk modulus, GPa": 299, "supercell": "112 sites, at least 12.31 Å from their images", "formation energy, eV per atom": {"r²SCAN": -1.13, "PBEsol": -1.17, "RPBE": -0.84, "optB86b-vdW": -1.16}, "r²SCAN mean Bader charges, e": {"Nb": 1.36, "N": -1.82}, "r²SCAN chemical potentials, in eV from the pure elements'": {"Nb-rich (where N vacancies cost nothing)": {"Nb": -0.1, "N": -2.51}, "N-rich (where Nb vacancies cost nothing)": {"Nb": -1.73, "N": -0.34}}}, "sites": {"on the Nb site": {"solution energy, eV": {"against pure Nb": {"r²SCAN": 1.18, "PBEsol": 1.01, "RPBE": 1.05, "optB86b-vdW": 1.03}, "Nb-rich (where N vacancies cost nothing)": {"r²SCAN": 1.08, "PBEsol": 0.99, "RPBE": 0.97, "optB86b-vdW": 1.02}, "N-rich (where Nb vacancies cost nothing)": {"r²SCAN": -0.55, "PBEsol": -1.04, "RPBE": -0.4, "optB86b-vdW": -0.99}}, "agreement": "r²SCAN, PBEsol, RPBE and optB86b-vdW put its value against pure Nb from 1.01 to 1.18 eV, a spread of 14% of r²SCAN's value.", "in r²SCAN": {"guest's nearest atoms' distances, Å": {"N": [2.14, 2.14, 2.18, 2.18]}, "guest's Bader charge, e": 0.8, "guest's Bader volume, Å³": 14.7, "guest's moment, μB": 0.0, "relaxation volume, Å³": -2.0, "those distances in the perfect crystal, Å": {"N": [2.15, 2.15, 2.2, 2.2]}, "guest's distance from the site, Å": 0.01, "largest move of a host atom, Å": 0.03, "strain energy of the fixed cell, eV": 0.0, "atoms around the guest (x y z from it, Å)": "N 0.00 0.00 2.14; N 0.00 0.00 -2.14; N 2.18 0.00 -0.02; N -2.18 0.00 -0.02; Nb 0.00 2.19 2.05; Nb 0.00 -2.19 2.06; Nb 0.00 2.19 -2.08; Nb 0.00 -2.19 -2.08; Nb 2.19 2.19 -0.01; Nb -2.19 2.19 -0.01; Nb 2.19 -2.19 -0.01; Nb -2.19 -2.19 -0.01; Nb 2.19 0.00 2.20; Nb -2.19 0.00 2.20; Nb 2.19 0.00 -2.23; Nb -2.20 0.00 -2.23", "each Wyckoff site's energy over the lowest, with the quicker settings, eV": [["4c", 0.0], ["4e", 0.34]]}}, "added, as an interstitial": {"solution energy, eV": {"r²SCAN": 7.24, "PBEsol": 7.06, "RPBE": 6.85, "optB86b-vdW": 6.94}, "agreement": "r²SCAN, PBEsol, RPBE and optB86b-vdW put it from 6.85 to 7.24 eV, a spread of 5% of r²SCAN's value.", "in r²SCAN": {"form": "The guest lies off the sites, 1.76 Å from the nearest.", "guest's nearest atoms' distances, Å": {"N": [2.28, 2.28, 2.3], "Nb": [2.34, 2.34, 2.36, 2.71, 2.82, 2.82, 2.89]}, "guest's Bader charge, e": -0.05, "guest's Bader volume, Å³": 14.3, "guest's moment, μB": 0.0, "relaxation volume, Å³": 18.5, "atoms around the guest (x y z from it, Å)": "N -1.55 -0.58 1.57; N 0.58 1.55 1.57; N -1.59 1.59 -0.51; Nb 0.76 2.09 -0.71; Nb -2.09 -0.76 -0.71; Nb 0.87 -0.87 2.01; Nb 0.52 -0.52 -2.61; Nb 0.52 -2.72 -0.50; Nb 2.72 -0.52 -0.50; Nb -1.62 1.62 1.75; N 0.61 1.73 -2.76; N -1.73 -0.60 -2.76; N -1.70 -2.83 -0.51; N 2.83 1.70 -0.51; N 2.89 -0.56 1.67; N 0.57 -2.89 1.67", "strain energy of the fixed cell, eV": 0.24}}}, "compared": {"Nb-rich (where N vacancies cost nothing)": {"lowest of these sites": {"r²SCAN": "Nb site", "PBEsol": "Nb site", "RPBE": "Nb site", "optB86b-vdW": "Nb site"}, "each route's highest saddle over the guest on its lowest site, eV": {"as an interstitial": {"r²SCAN": 8.79, "PBEsol": 9.0, "RPBE": 8.42, "optB86b-vdW": 8.7}, "by Nb vacancies": {"r²SCAN": 5.16, "PBEsol": 5.73, "RPBE": 4.76, "optB86b-vdW": 5.5}}, "lowest of these routes": {"r²SCAN": "by Nb vacancies", "PBEsol": "by Nb vacancies", "RPBE": "by Nb vacancies", "optB86b-vdW": "by Nb vacancies"}}, "N-rich (where Nb vacancies cost nothing)": {"lowest of these sites": {"r²SCAN": "Nb site", "PBEsol": "Nb site", "RPBE": "Nb site", "optB86b-vdW": "Nb site"}, "each route's highest saddle over the guest on its lowest site, or in a pair with a vacancy where that lies lower, eV": {"as an interstitial": {"r²SCAN": 10.44, "PBEsol": 11.03, "RPBE": 9.79, "optB86b-vdW": 10.71}, "by Nb vacancies": {"r²SCAN": 3.55, "PBEsol": 3.7, "RPBE": 3.39, "optB86b-vdW": 3.49}}, "such a pair's depth under the lowest site, with its vacancy paid for and with no clusters, eV": {"on Nb sites": {"r²SCAN": 0.02, "PBEsol": -0.17, "RPBE": 0.0, "optB86b-vdW": -0.04}}, "lowest of these routes": {"r²SCAN": "by Nb vacancies", "PBEsol": "by Nb vacancies", "RPBE": "by Nb vacancies", "optB86b-vdW": "by Nb vacancies"}}}, "notes_on_the_results": {"doubts": ["The route as an interstitial has doubts, which its own record lists."]}, "run_times": ["r²SCAN relaxation of the perfect supercell, in our DFT code (112 atoms): 61 s on 16 vCPUs (AMD EPYC).", "r²SCAN single points at the full cutoff, on the fine mesh with a search for lower electronic states, and on the coarse mesh, in our DFT code, 7 runs (112 to 113 atoms): 877 to 3,048 s each on 16 vCPUs (AMD EPYC, AMD EPYC 9755, Intel Xeon).", "single points in PBEsol, RPBE, optB86b-vdW, in our DFT code, 3 runs (112 to 113 atoms): 143 to 1,036 s each on 8 vCPUs (AMD EPYC, AMD EPYC 9755, Intel Xeon).", "relaxations of a reference crystal or molecule in each functional, in our DFT code, 8 runs (1 to 7 atoms): 6 to 106 s each on 8 vCPUs (AMD EPYC).", "a search for single sites' forms with the learned potential PET-OMat-S 1.0, which only proposes structures (112 atoms): 123 s on 4 vCPUs (AMD EPYC).", "r²SCAN relaxations of one site, in our DFT code (112 atoms): 1,209 s on 8 vCPUs (Intel Xeon).", "a search for forms and paths with the learned potential PET-OMat-S 1.0, which only proposes structures, 2 runs (113 atoms): 1,101 to 1,607 s each on 8 vCPUs (AMD EPYC, Intel Xeon).", "a stretch of the search for the lowest path, which is many r²SCAN relaxations and elastic bands, in our DFT code, 7 runs (113 atoms): 3 to 4,070 s each on 16 vCPUs (AMD EPYC, AMD EPYC 9755, Intel Xeon).", "single points in HSE06, in our DFT code (113 atoms): 52 s on one H100."]}